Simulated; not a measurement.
{"formula": "Tl2TmInBr6", "space_group": "R3", "property": "refractive index and optical absorption", "method": {"name": "r²SCAN+rVV10 by independent particles, moved to HSE06's gap, without excitons, local fields, phonons or spin–orbit coupling", "program": "our DFT code", "known_error": "We have no test with 4f electrons held in the core, and in our tests on 54 other crystals with direct gaps over 1.2 eV, it missed the refractive index measured below the gap by 3% on average."}, "notes": ["If p, d or f levels of Tl form a band edge, spin–orbit coupling mixes them, which can brighten a weak or forbidden transition, though not one that parity forbids, and can shrink the spread between polarisations. The 4f electrons of Tm are held in the core, so every transition from or to them is missing, and the real crystal can absorb light below these onsets.", "The onsets share the error of HSE06's gap. In our tests on ten halides of Tl or Pb, HSE06 without spin–orbit coupling missed the measured gap by 0.3 eV on average, either way.", "In our tests on five halides of Tl or Pb, HSE06's gap with the coupling was 0.4 to 1.0 eV narrower than the measured one.", "Coordinates of k are in the reciprocal axes of the conventional cell.", "The remaining notes are on the crystal's structure and ground state.", "Tm is calculated as trivalent, with its 4f electrons held in the core, so their moment and levels are left out. Its PAW file is pslibrary's, regenerated with an added f projector that was set by agreement with VASP.", "Tm's empty 4f level may really lie below the conduction band, and narrow the gap.", "The gap in r²SCAN+rVV10 is usually too narrow, unless a real 4f level lies inside it.", "With spin–orbit coupling a gap in r²SCAN+rVV10 is usually too narrow, so it needn't be nearer the real one than the gap without.", "The ground state's values with spin–orbit coupling are our DFT code's without it, plus the changes that VASP finds in r²SCAN, since our DFT code can't add it with our PAW files that hold 4f electrons in the core."], "caution": "Some of these results are doubtful; see the notes after them.", "values": {"refractive_index_at_long_wavelengths": 2.07, "electronic_permittivity": 4.28, "refractive_index_at_589_nm": 2.16, "refractive_index_at_589_nm_by_polarisation": {"across c": 2.18, "along c": 2.12}, "birefringence_at_long_wavelengths": 0.063, "birefringence_at_589_nm": 0.064, "abbe_number": 15, "onset_of_direct_absorption_at_1_per_μm_eV": 3.5, "onset_above_band_gap_eV": 0.17, "onset_of_direct_absorption_at_10_per_μm_eV": 3.74, "direct_absorption_at_589_nm_per_μm": 0, "efficiency_of_an_ideal_solar_cell_0.5_μm_thick_by_direct_absorption_percent": 1.4}, "structure": {"cell": {"a": 8.247, "c": 17.714}, "sites": [["Tl", "3a", 0, 0, 0], ["Tl", "3a", 0, 0, 0.4747], ["Tm", "3a", 0, 0, 0.7145], ["In", "3a", 0, 0, 0.231], ["Br", "9b", 0.028, 0.4146, 0.4624], ["Br", "9b", 0.0775, 0.6819, 0.2857]], "relaxed_in": "r²SCAN+rVV10", "starting_structure": "a calculated one from the Alexandria database"}, "ground_state": {"method": "r²SCAN+rVV10", "program": "our DFT code", "energy_above_hull_meV_per_atom": 34, "magnetic_order_without_4f_moments": "none"}, "notes_on_the_results": {"notes": ["Every transition is moved up by 0.51 eV, which makes the least direct gap 3.33 eV, as in HSE06. That is also its band gap.", "The transition across r²SCAN+rVV10's least direct gap, at the zone-boundary point k = (0, 0, 1.5), is weak: its Kane energy 2|p|²/m is 0.19 eV, as a mean over polarisations (0.00 across c and 0.57 along c). The first transition at that point whose mean Kane energy is 1 eV or more lies 0.83 eV higher.", "Some polarisation reaches 1 per μm at 3.38 eV, and at 3.68 eV all of them do, a spread of 0.30 eV. By axis, it is first reached at 3.68 eV across c and 3.38 eV along c.", "Up to 10 eV, the mean ε₂, smoothed by 0.1 eV, has peaks of 1.7 at 3.8 eV and 8.0 at 6.2 eV.", "Spin–orbit coupling, which is left out, narrows the least direct gap by an estimated 0.13 eV, and may move the onsets by as much.", "The remaining notes are on the crystal's structure and ground state.", "The crystal's relaxation moved far from the starting structure.", "The ground state's band edges weren't searched for again with spin–orbit coupling, so its gap with that may be too wide."]}, "run_times": {"this_property": ["Our DFT code, HSE06 single point with band energies (10 atoms, 3×3×3 k-mesh, bands at 4 k-points): 74 s on 16 vCPUs (AMD EPYC).", "Our DFT code, r²SCAN+rVV10 single point with independent-particle optics (10 atoms, 4×4×4 k-mesh, 111 bands, k·p interpolation between the k-points): 82 s on 4 vCPUs (Intel Xeon).", "Our DFT code, r²SCAN+rVV10 single point with independent-particle optics (10 atoms, 4×4×4 k-mesh, 1 k-point for the optics, 30 empty bands): 42 s on 4 vCPUs (Intel Xeon).", "Together these used 28 vCPU-minutes."]}}